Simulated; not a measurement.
{"molecule": "FeCl2(CO)", "what": "How carbonyldichloroiron ionises, takes up an electron and breaks into ions, in the gas", "formula": "CCl2FeO", "ligands": {"CO": "carbonyl"}, "about": "Each species is calculated as one molecule in vacuum, in its lowest form found. Molecules are chosen to fill series, and some have never been made.", "series": ["The ions of MCl2(CO), in the gas", "The ions of Fe(CO)X2, in the gas", "The ions of FeClₙ(CO), in the gas", "The ions of FeCl2(CO)ₙ, in the gas", "Ions by the loss of Cl from MCl2(CO), in the gas", "Ions by the loss of X from Fe(CO)X2, in the gas", "Ions by the loss of Cl from FeCl2(CO)ₙ, in the gas", "Ions by the loss of CO from MCl2(CO), in the gas", "Ions by the loss of CO from Fe(CO)X2, in the gas", "Ions by the loss of CO from FeClₙ(CO), in the gas", "Ions by the loss of CO from FeCl2(CO)ₙ, in the gas"], "method": {"program": "PySCF 2.15.1, with density fitting. Our own code converges most of its orbitals, by direct minimisation, moves the atoms, and does some of its sums in a faster order.", "structures": "Relaxed in ωB97X-D3(BJ) and def2-TZVP (def2-SVP on C and H past 12 atoms), with core potentials beyond Kr, and with diffuse s and p functions for an anion. Differences of its forces gave the harmonic vibrations. Hirshfeld's charges and spins rest on spherical, spin-restricted Hartree–Fock atoms in their ground configurations, with fractional fillings.", "search": "A neutral's shapes, conformers and spins were searched with the learned potential OrbMol-v2, and then with DFT. Each ion was relaxed in its likely spins, first in def2-SVP, from the neutral's structure, from forms that the potential proposed and, with up to 8 atoms, from stretched and bent ones. It's the lowest form that any start reached, even if its bonds changed. Other isomers weren't searched for, and may lie lower.", "energies": "Differences of single points on those structures, with all electrons and scalar relativity (X2C), in x2c-TZVPPall with diffuse s, p and d functions (on H, x2c-TZVPall with a diffuse s). Each electronic state is the lowest found in ωB97X-D3(BJ), and the other methods start from it. Open shells are unrestricted, and so is a singlet where that was found to lower it. The main method is ωB97M-V, whose VV10 term is added after convergence, and B2GP-PLYP is a double hybrid. Each species has the spin that is lowest in ωB97M-V, unless all three other functionals put another lower. PBE0, and r²SCAN more so, tend to spread a hole or an extra electron too widely, which makes such ions too stable. An anion counts only if it holds its electron, in ωB97M-V and at its own structure, since the energy of one that doesn't depends on the basis.", "CCSD(T)": "On BHandHLYP's determinant of the same state, in x2c-QZVPPall with diffuse s to f functions (on H, x2c-TZVPPall with diffuse s and p). The empty orbitals are cut to the natural ones with fillings over about 10⁻⁴, and MP2 adds the rest. The valence is correlated, with the outer core of groups 1 to 12 and the filled d shell of groups 13 and 14. It isn't extrapolated to a complete basis.", "shared_terms": "Every method's value includes the same spin–orbit shift, from two-component X2C with Boettger's screening, in a split-valence basis, with 30% exact and 70% non-collinear Slater exchange, whose spin part is scaled where a transition metal's spin would otherwise change. In tests that scaling itself lowered a state by up to 0.14 eV (2% of an ionisation energy), and which states had it isn't recorded. The shift can also miss much of a degenerate level's lowering, which matters most in small radicals of heavy metals. Adiabatic values and thresholds are for 0 K, with the same unscaled zero-point energies. Vertical ones have none. An affinity is positive where the anion lies below the neutral.", "neutrals_whose_search_was_refined_in_PBE0-D3(BJ)_in_dft": ["FeCl2", "CO"]}, "checks_against_measurements": ["On 24 measured vertical ionisation energies of transition metals' compounds (d⁰ and d¹⁰ halides and oxides, metallocenes and two carbonyls), ωB97M-V is off by a mean of 0.22 eV (2.3%), which passes the limit of 5% that was set beforehand, as do its trends. It had no case like this one, so this counts as unchecked.", "On 23 measured adiabatic ionisation energies of transition metals' compounds (small oxides, carbonyls, Cp compounds and three monofluorides), ωB97M-V is off by a mean of 0.22 eV (2.9%), which passes the limit of 5% that was set beforehand, as do its trends. It had no case like this one, so this counts as unchecked.", "On 36 measured adiabatic electron affinities of transition metals' compounds (mostly oxides and carbonyls, with only two halides), ωB97M-V is off by a mean of 0.20 eV (9.8%), which passes the limit of 12% that was set beforehand, as do its trends. It had no case like this one, so this counts as unchecked.", "On 14 measured vertical detachment energies (two thirds of them of metal halides' closed-shell anions), ωB97M-V is off by a mean of 0.13 eV (2.7%), but that is too few to judge. It gave no value for 1 more. Its mean signed error is -2.0%, and its largest is 0.22 eV. Its differences between related molecules are 17% off, and 5 of the 5 that are clearly not zero have the right sign. The other methods' mean errors are PBE0-D3(BJ) 11.1% on 14, r²SCAN-D4 15.0% on 14, B2GP-PLYP-D3(BJ) 5.4% on 14, CCSD(T) 1.2% on 14.", "On 16 measured thresholds of dissociative ionisation (of halomethanes, three hydrides and three carbonyls), ωB97M-V is off by a mean of 0.25 eV (2.1%), which passes the limit of 3% that was set beforehand, as do its trends. It had no case like this one, so this counts as unchecked.", "Vertical affinities and the other thresholds have no check of their own."], "check_of_the_search": "120 of these molecules, of up to 25 atoms, were drawn at random and calculated again from other starts, with twice the search. Of 63 main-group ones, 59 kept their ionisation energies and adiabatic affinity within 0.05 eV (about 0.5% of an ionisation energy), and in 1 a value changed by over 0.2 eV or only one search found the ion. Of 57 with a transition metal, 54 kept their ionisation energies and adiabatic affinity within 0.05 eV (about 0.5% of an ionisation energy), and in none a value changed by over 0.2 eV or only one search found the ion.", "check_in_a_second_code": "Psi4 1.11 repeated ωB97M-V's single points for 56 small molecules drawn at random, from its own first guess and with no search for the electronic state. Of 99 adiabatic ionisation energies and affinities, 88 agree within 0.02 eV (about 0.2% of an ionisation energy, or 1% of an affinity), and 9 differ by over 0.1 eV. In 8 of those Psi4's total energies are the higher, as they would be if it stopped in a higher state. The median difference is 0.3 meV. ", "doubts": ["Some of these results are doubtful; see the notes after them."], "ionisation": {"vertical_ionisation_energy": {"eV": {"ωB97M-V": 9.89, "PBE0-D3(BJ)": 9.6, "r²SCAN-D4": 9.3, "B2GP-PLYP-D3(BJ)": 9.75, "CCSD(T)": 9.59}, "agreement": "They agree on its sign, and span 0.59 eV (6% of ωB97M-V's).", "of_which_eV": {"spin–orbit": 0.0}}, "adiabatic_ionisation_energy": {"eV": {"ωB97M-V": 9.66, "PBE0-D3(BJ)": 9.41, "r²SCAN-D4": 9.11, "B2GP-PLYP-D3(BJ)": 9.53, "CCSD(T)": 9.38}, "agreement": "They agree on its sign, and span 0.55 eV (6% of ωB97M-V's).", "of_which_eV": {"zero-point": 0.02, "spin–orbit": 0.0}}, "the_ion's_relaxation_from_the_neutral's_structure_in_ωB97M-V_eV": -0.24, "the_orbital_that_is_emptied_in_ωB97M-V": {"percent_on": {"Fe 3d": 94}, "rms_radius_Å": 0.9, "without_that_electron_it_is_a": "sextet"}}, "attachment": {"vertical_electron_affinity": {"eV": {"ωB97M-V": 1.57, "PBE0-D3(BJ)": 1.55, "r²SCAN-D4": 1.79, "B2GP-PLYP-D3(BJ)": 1.01, "CCSD(T)": 1.36}, "agreement": "They agree on its sign, and span 0.78 eV (50% of ωB97M-V's).", "of_which_eV": {"spin–orbit": 0.0}}, "adiabatic_electron_affinity": {"eV": {"ωB97M-V": 2.25, "PBE0-D3(BJ)": 2.44, "r²SCAN-D4": 2.79, "B2GP-PLYP-D3(BJ)": 1.99, "CCSD(T)": 2.38}, "agreement": "They agree on its sign, and span 0.80 eV (36% of ωB97M-V's).", "of_which_eV": {"zero-point": 0.0, "spin–orbit": 0.0}}, "anion's_vertical_detachment_energy": {"eV": {"ωB97M-V": 3.04, "PBE0-D3(BJ)": 3.06, "r²SCAN-D4": 3.1, "B2GP-PLYP-D3(BJ)": 2.7, "CCSD(T)": 3.06}, "agreement": "They agree on its sign, and span 0.40 eV (13% of ωB97M-V's).", "of_which_eV": {"spin–orbit": 0.0}}, "the_ion's_relaxation_from_the_neutral's_structure_in_ωB97M-V_eV": -0.68, "the_extra_electron's_orbital_in_the_relaxed_anion_in_ωB97M-V": {"percent_on": {"Fe 3d": 56, "C 2p": 18, "O 2p": 11, "Cl 3p": 11}, "rms_radius_Å": 1.6, "without_that_electron_it_is_a": "quintet"}}, "breaking": {"a_threshold_is": "The least energy that an electron has to bring, for two parts at rest in their lowest forms. An ion can appear later than that, since no barrier or rate of breaking is calculated, and attachment happens only at the molecule's resonances, which aren't calculated either. A negative threshold means that the step gives out energy. To break a bond into neutrals or an ion pair, an electron usually has to excite the molecule first, which can take several eV more than the energy given. Only the breaks that are listed were calculated, and another, such as one within a ligand or the loss of H2 or HX, may need less.", "breaks": [{"parts": [{"species": "FeCl(CO)", "name": "carbonylchloroiron", "spins": {"FeCl(CO)": "quartet", "FeCl(CO)⁺": "quintet", "FeCl(CO)⁻": "triplet"}, "in_ωB97M-V_eV": {"adiabatic ionisation energy": 8.01, "adiabatic electron affinity": 1.42}}, {"species": "Cl", "name": "chlorine atom", "spins": {"Cl": "doublet", "Cl⁺": "triplet", "Cl⁻": "singlet"}, "in_ωB97M-V_eV": {"adiabatic ionisation energy": 12.99, "adiabatic electron affinity": 3.59}}], "thresholds": [{"bond dissociation energy at 0 K": "FeCl2(CO) → FeCl(CO) + Cl", "eV": {"ωB97M-V": 3.74, "PBE0-D3(BJ)": 3.52, "r²SCAN-D4": 3.36, "B2GP-PLYP-D3(BJ)": 3.81, "CCSD(T)": 3.64}, "agreement": "They agree on its sign, and span 0.45 eV (12% of ωB97M-V's).", "of_which_eV": {"zero-point": -0.02, "spin–orbit": -0.04}}, {"dissociative ionisation": "e⁻ + FeCl2(CO) → FeCl(CO)⁺ + Cl + 2 e⁻", "eV": {"ωB97M-V": 11.75, "PBE0-D3(BJ)": 11.73, "r²SCAN-D4": 11.94, "B2GP-PLYP-D3(BJ)": 11.66, "CCSD(T)": 11.74}, "agreement": "They agree on its sign, and span 0.28 eV (2% of ωB97M-V's).", "of_which_eV": {"zero-point": -0.02, "spin–orbit": -0.04}, "dissociation_energy_of_FeCl2(CO)⁺_into_these_in_ωB97M-V_eV": 2.09}, {"dissociative ionisation": "e⁻ + FeCl2(CO) → FeCl(CO) + Cl⁺ + 2 e⁻", "eV": {"ωB97M-V": 16.72, "PBE0-D3(BJ)": 16.49, "r²SCAN-D4": 16.39, "B2GP-PLYP-D3(BJ)": 16.69, "CCSD(T)": 16.54}, "agreement": "They agree on its sign, and span 0.33 eV (2% of ωB97M-V's).", "of_which_eV": {"zero-point": -0.02, "spin–orbit": -0.01}, "dissociation_energy_of_FeCl2(CO)⁺_into_these_in_ωB97M-V_eV": 7.06}, {"dissociative attachment": "e⁻ + FeCl2(CO) → FeCl(CO)⁻ + Cl", "eV": {"ωB97M-V": 2.32, "PBE0-D3(BJ)": 2.16, "r²SCAN-D4": 1.9, "B2GP-PLYP-D3(BJ)": 2.31, "CCSD(T)": 1.98}, "agreement": "They agree on its sign, and span 0.42 eV (18% of ωB97M-V's).", "of_which_eV": {"zero-point": -0.01, "spin–orbit": -0.04}, "dissociation_energy_of_FeCl2(CO)⁻_into_these_in_ωB97M-V_eV": 4.57}, {"dissociative attachment": "e⁻ + FeCl2(CO) → FeCl(CO) + Cl⁻", "eV": {"ωB97M-V": 0.15, "PBE0-D3(BJ)": 0.0, "r²SCAN-D4": -0.21, "B2GP-PLYP-D3(BJ)": 0.3, "CCSD(T)": 0.12}, "agreement": "They disagree on its sign, and span 0.51 eV (340% of ωB97M-V's).", "of_which_eV": {"zero-point": -0.02, "spin–orbit": 0.0}, "dissociation_energy_of_FeCl2(CO)⁻_into_these_in_ωB97M-V_eV": 2.4}, {"ion pair": "e⁻ + FeCl2(CO) → FeCl(CO)⁺ + Cl⁻ + e⁻", "eV": {"ωB97M-V": 8.16, "PBE0-D3(BJ)": 8.21, "r²SCAN-D4": 8.37, "B2GP-PLYP-D3(BJ)": 8.15, "CCSD(T)": 8.22}, "agreement": "They agree on its sign, and span 0.22 eV (3% of ωB97M-V's).", "of_which_eV": {"zero-point": -0.02, "spin–orbit": 0.0}}]}, {"parts": [{"species": "FeCl2", "name": "iron dichloride", "spins": {"FeCl2": "quintet", "FeCl2⁺": "sextet", "FeCl2⁻": "quartet"}, "in_ωB97M-V_eV": {"adiabatic ionisation energy": 10.37, "adiabatic electron affinity": 2.13}}, {"species": "CO", "name": "carbon monoxide", "spins": {"CO": "singlet", "CO⁺": "doublet"}, "in_ωB97M-V_eV": {"adiabatic ionisation energy": 14.21}, "notes": ["No form of CO⁻ was found that holds its electron and lies less than 1 eV above CO, in ωB97X-D3(BJ) and without zero-point energy."]}], "thresholds": [{"bond dissociation energy at 0 K": "FeCl2(CO) → FeCl2 + CO", "eV": {"ωB97M-V": 0.48, "PBE0-D3(BJ)": 0.57, "r²SCAN-D4": 0.76, "B2GP-PLYP-D3(BJ)": 0.51, "CCSD(T)": 0.52}, "agreement": "They agree on its sign, and span 0.28 eV (58% of ωB97M-V's).", "of_which_eV": {"zero-point": -0.05, "spin–orbit": 0.0}}, {"dissociative ionisation": "e⁻ + FeCl2(CO) → FeCl2⁺ + CO + 2 e⁻", "eV": {"ωB97M-V": 10.85, "PBE0-D3(BJ)": 10.63, "r²SCAN-D4": 10.36, "B2GP-PLYP-D3(BJ)": 10.79, "CCSD(T)": 10.62}, "agreement": "They agree on its sign, and span 0.49 eV (5% of ωB97M-V's).", "of_which_eV": {"zero-point": -0.04, "spin–orbit": 0.0}, "dissociation_energy_of_FeCl2(CO)⁺_into_these_in_ωB97M-V_eV": 1.18}, {"dissociative ionisation": "e⁻ + FeCl2(CO) → FeCl2 + CO⁺ + 2 e⁻", "eV": {"ωB97M-V": 14.69, "PBE0-D3(BJ)": 14.55, "r²SCAN-D4": 14.59, "B2GP-PLYP-D3(BJ)": 14.53, "CCSD(T)": 14.52}, "agreement": "They agree on its sign, and span 0.17 eV (1% of ωB97M-V's).", "of_which_eV": {"zero-point": -0.04, "spin–orbit": 0.0}, "dissociation_energy_of_FeCl2(CO)⁺_into_these_in_ωB97M-V_eV": 5.03}, {"dissociative attachment": "e⁻ + FeCl2(CO) → FeCl2⁻ + CO", "eV": {"ωB97M-V": -1.65, "PBE0-D3(BJ)": -1.34, "r²SCAN-D4": -1.32, "B2GP-PLYP-D3(BJ)": -1.42, "CCSD(T)": -1.44}, "agreement": "They agree on its sign, and span 0.33 eV (20% of ωB97M-V's).", "of_which_eV": {"zero-point": -0.06, "spin–orbit": 0.0}, "dissociation_energy_of_FeCl2(CO)⁻_into_these_in_ωB97M-V_eV": 0.6}, {"ion pair": "e⁻ + FeCl2(CO) → FeCl2⁻ + CO⁺ + e⁻", "eV": {"ωB97M-V": 12.56, "PBE0-D3(BJ)": 12.64, "r²SCAN-D4": 12.52, "B2GP-PLYP-D3(BJ)": 12.61, "CCSD(T)": 12.56}, "agreement": "They agree on its sign, and span 0.12 eV (1% of ωB97M-V's).", "of_which_eV": {"zero-point": -0.05, "spin–orbit": 0.0}}]}], "notes": ["In ωB97M-V the lowest dissociative ionisation here is e⁻ + FeCl2(CO) → FeCl2⁺ + CO + 2 e⁻, at 10.85 eV. It's the lowest in the other methods too.", "In ωB97M-V the lowest dissociative attachment here is e⁻ + FeCl2(CO) → FeCl2⁻ + CO, at -1.65 eV. It's the lowest in the other methods too."]}, "structures": [{"species": "FeCl2(CO)", "spin": "quintet", "⟨S²⟩_in_ωB97M-V": 6.02, "spins_relaxed": ["singlet", "triplet", "quintet"], "starts_relaxed": {"by the learned potential": 46, "by DFT": 17}, "in_ωB97X-D3(BJ)": {"parts": [{"part": "Fe", "count": 1, "Hirshfeld_charge_e": 0.38, "Hirshfeld_spin": 3.62}, {"part": "Cl", "count": 2, "distances_Å": {"Fe–Cl": 2.161}, "Hirshfeld_charge_e": -0.28, "Hirshfeld_spin": 0.17}, {"part": "CO", "count": 1, "distances_Å": {"Fe–C": 2.17}, "Hirshfeld_charge_e": 0.17, "Hirshfeld_spin": 0.04}], "angles_degrees": {"C–Fe–Cl": [103], "Cl–Fe–Cl": [154]}, "zero_point_energy_eV": 0.251, "harmonic_wavenumbers_cm⁻¹": "45 77 85 212 228 291 350 473 2290", "atoms_Å": "Fe 0.000 0.000 0.000; Cl 1.626 0.033 -1.424; Cl -1.702 -0.894 0.987; C 0.157 1.943 0.955; O 0.239 2.947 1.442"}}, {"species": "FeCl2(CO)⁺", "spin": "sextet", "⟨S²⟩_in_ωB97M-V": 8.77, "spins_relaxed": ["doublet", "quartet", "sextet"], "electronic_energies_of_other_low_spins_over_this_one_eV": {"quartet": {"ωB97M-V": 0.54, "PBE0-D3(BJ)": 0.51, "r²SCAN-D4": 0.27, "B2GP-PLYP-D3(BJ)": 0.62}}, "starts_relaxed": {"by the learned potential": 40, "by DFT": 16}, "in_ωB97X-D3(BJ)": {"parts": [{"part": "Fe", "count": 1, "Hirshfeld_charge_e": 0.67, "Hirshfeld_spin": 4.03}, {"part": "Cl", "count": 2, "distances_Å": {"Fe–Cl": 2.064}, "Hirshfeld_charge_e": 0.01, "Hirshfeld_spin": 0.45}, {"part": "CO", "count": 1, "distances_Å": {"Fe–C": 2.225}, "Hirshfeld_charge_e": 0.31, "Hirshfeld_spin": 0.08}], "angles_degrees": {"C–Fe–Cl": [114], "Cl–Fe–Cl": [132]}, "zero_point_energy_eV": 0.27, "harmonic_wavenumbers_cm⁻¹": "38 50 82 252 258 290 455 560 2372", "atoms_Å": "Fe 0.000 0.000 0.000; Cl 1.364 -0.532 -1.455; Cl -1.600 -1.017 0.817; C 0.310 2.037 0.840; O 0.464 3.055 1.260"}}, {"species": "FeCl2(CO)⁻", "spin": "quartet", "⟨S²⟩_in_ωB97M-V": 3.94, "spins_relaxed": ["doublet", "quartet", "sextet"], "starts_relaxed": {"by the learned potential": 54, "by DFT": 11}, "in_ωB97X-D3(BJ)": {"parts": [{"part": "Fe", "count": 1, "Hirshfeld_charge_e": 0.14, "Hirshfeld_spin": 3.1}, {"part": "Cl", "count": 2, "distances_Å": {"Fe–Cl": 2.285}, "Hirshfeld_charge_e": -0.46, "Hirshfeld_spin": 0.08}, {"part": "CO", "count": 1, "distances_Å": {"Fe–C": 1.809}, "Hirshfeld_charge_e": -0.23, "Hirshfeld_spin": -0.27}], "angles_degrees": {"C–Fe–Cl": [118], "Cl–Fe–Cl": [124]}, "zero_point_energy_eV": 0.253, "harmonic_wavenumbers_cm⁻¹": "52 80 90 279 325 346 380 506 2017", "atoms_Å": "Fe 0.000 0.000 0.000; Cl 1.612 -0.642 -1.488; Cl -1.897 -1.196 0.445; C 0.239 1.561 0.883; O 0.392 2.561 1.446"}}], "notes_on_the_results": {"doubts": ["In the reference determinant of CCSD(T), FeCl2(CO)⁻ is a mixture of spins (⟨S²⟩ is 4.19, against 3.75 for a pure quartet), which makes CCSD(T) and B2GP-PLYP-D3(BJ) less sure.", "In the reference determinant of B2GP-PLYP-D3(BJ), FeCl(CO) is a mixture of spins (⟨S²⟩ is 4.22, against 3.75 for a pure quartet), which makes B2GP-PLYP-D3(BJ) less sure.", "In ωB97M-V, FeCl(CO)⁻ is a mixture of spins (⟨S²⟩ is 2.46, against 2.00 for a pure triplet), and no energy is corrected for that.", "In the reference determinant of B2GP-PLYP-D3(BJ), FeCl2⁻ is a mixture of spins (⟨S²⟩ is 4.17, against 3.75 for a pure quartet), which makes B2GP-PLYP-D3(BJ) less sure.", "In the reference determinant of CCSD(T), FeCl2(CO)⁻ at the neutral's structure is a mixture of spins (⟨S²⟩ is 4.47, against 3.75 for a pure quartet), which makes CCSD(T) and B2GP-PLYP-D3(BJ) less sure.", "In B2GP-PLYP-D3(BJ), FeCl2(CO)⁻ at the neutral's structure slid away from the electronic state that it started in."]}, "run_times": ["search over shapes, conformers and spins, with the learned potential OrbMol-v2, 2 runs (4 to 5 atoms): 21 to 24 s each on 4 vCPUs (AMD EPYC).", "ωB97X-D3(BJ) relaxations of a neutral species, with its vibrations, and its single points in four functionals and with spin–orbit coupling, and its ions at that structure, its Hartree–Fock orbitals and its dipole in small fields, in PySCF, 5 runs (1 to 5 atoms): 20 to 2,081 s each on 4 vCPUs (AMD EPYC).", "CCSD(T) in a quadruple-zeta basis, in PySCF, 12 runs (4 to 5 atoms): 256 to 2,859 s each on 16 vCPUs (AMD EPYC, Intel Xeon).", "search over the ions' shapes, conformers and spins, with the learned potential OrbMol-v2, 3 runs (3 to 5 atoms): 18 to 35 s each on 4 vCPUs (AMD EPYC).", "ωB97X-D3(BJ) relaxations of a cation, with its vibrations, and its single points in four functionals and with spin–orbit coupling, in PySCF, 5 runs (1 to 5 atoms): 14 to 1,413 s each on 4 vCPUs (AMD EPYC).", "ωB97X-D3(BJ) relaxations of an anion, with its vibrations, and its single points in four functionals and with spin–orbit coupling, in PySCF, 4 runs (1 to 5 atoms): 13 to 1,575 s each on 4 vCPUs (AMD EPYC, Intel Xeon).", "CCSD(T) in a quadruple-zeta basis, in PySCF, 5 runs (1 to 2 atoms): 6 to 11 s each on 4 vCPUs (AMD EPYC).", "CCSD(T) in a quadruple-zeta basis, in PySCF, 6 runs (3 atoms): 174 to 377 s each on 8 vCPUs (AMD EPYC).", "ωB97X-D3(BJ) relaxations of an anion, in PySCF (2 atoms): 14 s on 4 vCPUs (AMD EPYC)."]}